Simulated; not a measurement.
{"formula": "Pr3NbO7", "space_group": "Cmcm", "property": "surface energy and band edges", "of": {"face": "(1 1 0)", "terminations": ["half a plane of O, with O at 0.21 Å beneath it as cut", "half a plane of O, with 3 O at 1.54 Å beneath it as cut"]}, "method": {"name": "r²SCAN on a slab, with HSE06 for the band edges that are marked so", "program": "our DFT code", "known_error": "We haven't tested such a face's values against measurement."}, "notes": ["The cut leaves half of one plane on each side, and a face that ends in a whole plane can have very different values.", "The cut breaks 15.5 Pr–O (2.32 to 2.76 Å) and 1.9 Nb–O (1.99 Å) bonds per nm², for the two new faces together.", "The slab's two sides differ, so its energy and stress are their means, and any pair of numbers is in the order of the terminations.", "The slab is bare and stoichiometric. A learned potential (PET-OMat) chose its cut and starting positions, from which r²SCAN relaxed it, with its middle held. A reconstruction may have been missed.", "The remaining notes are on the crystal's structure and ground state.", "Pr is calculated as trivalent, with its 4f electrons held in the core, so their moment and levels are left out. Its PAW file is pslibrary's, regenerated with an added f projector that was set by agreement with VASP.", "Pr's filled 4f level can really lie above the anions' bands, and narrow the gap greatly.", "The gap in r²SCAN is usually too narrow, unless a real 4f level lies inside it."], "caution": "Some of these results are doubtful; see the notes after them.", "structure": {"cell": {"a": 11.085, "b": 7.532, "c": 7.723}, "sites": [["Pr", "4a", 0, 0, 0], ["Pr", "8g", 0.2245, 0.3009, 0.25], ["Nb", "4b", 0, 0.5, 0], ["O", "4c", 0, 0.4304, 0.25], ["O", "8g", 0.1307, 0.0248, 0.25], ["O", "16h", 0.1253, 0.3147, 0.536]], "relaxed_in": "r²SCAN", "starting_structure": "a calculated one from the Materials Project", "slab": {"atoms": 66, "thickness_A": 18.7, "surface_cell": {"a": 6.7, "b": 7.72, "gamma": 90.0}}}, "values": {"mean_surface_energy_J_per_m2": 0.93, "ionisation_energy_eV": null, "electron_affinity_eV": null, "mean_tensile_surface_stress_averaged_over_directions_N_per_m": 1.5, "outer_atoms_move_out_from_slab_middle_A": [{"O": -0.2}, {"O": -0.38}]}, "ground_state": {"method": "r²SCAN", "program": "our DFT code", "energy_above_hull_meV_per_atom": 0, "magnetic_order_without_4f_moments": "none"}, "notes_on_the_results": {"notes": ["Once relaxed, the slab seems to have an electric field inside, which tilts its levels from one face to the other. So its levels are unreliable, and aren't given as values.", "The surface energy isn't converged with thickness: a thinner slab gives 1.03 J/m².", "The surface stress isn't converged with thickness: a thinner slab gives 1.0 N/m."]}, "run_times": {"this_property": ["The learned potential PET-OMat, first guess at the structure, which DFT may not use (22 atoms): 9 s on 4 vCPUs (AMD EPYC).", "The learned potential PET-OMat, screening and relaxations of candidate slabs, 3 runs (at most 128 atoms): from 2.9 min (1 face) to 9.0 min (13 faces) on 16 vCPUs (AMD EPYC), summing to 16 min.", "Our DFT code, r²SCAN relaxation in a fixed cell, 8 runs (cell with vacuum): from 36 s (44 atoms, 9 k-points, 9 steps) to 2.3 min (132 atoms, 6 k-points, 7 steps) on 16 vCPUs, summing to 10 min.", "Our DFT code, r²SCAN single point, 12 runs (cell with vacuum): from 18 s (88 atoms, 2 k-points) to 75 s (132 atoms, 6 k-points) on 16 vCPUs, summing to 7.2 min.", "Our DFT code, r²SCAN single point, 6 runs: from 13 s (22 atoms, 36 k-points) to 32 s (44 atoms, 24 k-points) on 4 vCPUs, summing to 2.2 min.", "Our DFT code, r²SCAN single point with band energies, 4 runs (cell with vacuum): from 50 s (66 atoms, 9 k-points, bands at 13 k-points) to 2.6 min (132 atoms, 6 k-points, bands at 17 k-points) on 16 vCPUs, summing to 7.0 min.", "Our DFT code, r²SCAN single point with band energies (22 atoms, 3×3×3 k-mesh, bands at 1 k-point): 12 s on 4 vCPUs (AMD EPYC).", "Our DFT code, HSE06 single point with band energies (22 atoms, 3×3×3 k-mesh, bands at 4 k-points): 2.8 min on 16 vCPUs (AMD EPYC).", "Our DFT code, HSE06 single point, 2 runs (88 atoms, cell with vacuum): 35 min (4 k-points) and 42 min (2 k-points) on 32 vCPUs (AMD EPYC).", "Our DFT code, HSE06 single point, 2 runs (44 atoms, 4 k-points, cell with vacuum): 7.0 to 9.9 min each on 16 vCPUs (AMD EPYC).", "Together these used 58 vCPU-hours.", "These runs were for 4 cuts of its faces together."]}}